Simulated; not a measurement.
{"formula": "Cu3Al", "space_group": "Fm-3m", "property": "dilute substitutional solute", "of": {"solute": "Ti"}, "method": {"name": "r²SCAN supercell, relaxed in a fixed cell and corrected for its strain", "program": "dft", "known_error": "In pure non-magnetic metals, plain r²SCAN missed 22 measured heats of solution by 0.13 eV on average and up to 0.5, 32 changes of volume by 0.6 Å³ and up to 3.8, with transition metals' the worst, and 18 bindings with a vacancy by 0.07 eV and up to 0.2, and all three heats at saturation were 0.3 to 0.7 eV too high; no compound was checked."}, "notes": ["One atom of Ti took the place of one of Cu or Al in a supercell of 64 atoms that repeats every 10.0 Å, and the atoms were relaxed in the fixed cell. Each of three unlike sites was calculated.", "No site between the atoms was calculated. Each relaxation kept its starting symmetry, so a lower form with less would have been missed. Zero-point motion and the entropy of vibrations are left out.", "An element's sites are numbered in the order in which the structure lists them.", "The remaining notes are on the crystal's structure and ground state.", "A real form can lie above another if it is made at high pressure or temperature. DFT can also misrank two forms, as r²SCAN puts rutile above anatase, and hcp Co above bcc."], "structure": {"cell": {"a": 5.782}, "sites": [["Cu", "4a", 0, 0, 0], ["Cu", "8c", 0.25, 0.25, 0.25], ["Al", "4b", 0.5, 0.5, 0.5]], "relaxed_in": "r²SCAN", "starting_structure": "a calculated one from the Materials Project"}, "values": {"replaces": "Cu", "site": ["Cu", "4a", 0, 0, 0], "heat_of_solution_from_its_element_eV": -0.01, "chemical_potential_of_the_replaced_atom_for_that_heat_from_its_element_eV": -0.06, "heat_of_solution_at_saturation_eV": 0.6, "change_of_volume_Å3_per_solute_atom": 6.5}, "ground_state": {"method": "r²SCAN", "program": "dft", "energy_above_hull_meV_per_atom": 17, "magnetic_order": "none"}, "notes_on_the_results": {"notes": ["Its heat of solution on Cu1 is −0.01 eV, counted from ω-Ti (space group P6/mmm, lower in r²SCAN than its usual form). That is for the growth of the host that favours the solute most, with a chemical potential, counted from the element at 0 K, of −0.06 eV for Cu, in equilibrium with solid Cu₉Al₄ from the Materials Project. It would be 0.25 eV on Al and 0.49 eV on Cu2, in the growth that favours each. At saturation the heat on Cu1 is 0.60 eV, with chemical potentials, counted from the elements at 0 K, of −0.62 eV for Ti and −0.06 eV for Cu, in equilibrium with solid Cu₂TiAl from the Materials Project. The higher that is, the less dissolves.", "Relaxing moves the nearest atoms: 8 Cu by 0.03 Å outwards on average; 6 Al by 0.03 Å outwards on average. By the cell's stress and the host's bulk modulus, each atom of Ti would swell the crystal by 6.5 Å³, or 54% of a mean atom's volume. For the fixed cell's strain, 0.02 eV has been taken off its energy there. The Ti has next to no moment.", "The remaining notes are on the crystal's structure and ground state.", "The crystal lies 17 meV per atom above another structure of this formula, one from the Materials Project in space group Pmmn."]}, "run_times": {"this_property": ["Choice of a supercell: 2 s on 16 vCPUs (Intel Xeon).", "r²SCAN single point, 4 runs: from 6 s (4 atoms, 3,456 k-points) to 41 s (64 atoms, 3×3×3 k-mesh, spin-polarised) on 4 vCPUs, summing to 63 s.", "r²SCAN single point, 5 runs (64 atoms): from 34 s (3×3×3 k-mesh, spin-polarised) to 81 s (6×6×6 k-mesh) on 16 vCPUs (AMD EPYC), summing to 4.8 min.", "r²SCAN relaxation in a fixed cell, 5 runs (64 atoms, 3×3×3 k-mesh, 4 steps): 15 to 42 s each on 16 vCPUs (AMD EPYC), summing to 2.2 min.", "r²SCAN relaxation in a fixed cell (64 atoms, 3×3×3 k-mesh, 4 steps): 4 s on one H100 GPU.", "Together these used 2.0 vCPU-hours and 4 s of an H100.", "Its runs, timed or not, include those on the perfect crystal, but not any shared ones behind its elements' energies and its competing phases."]}}